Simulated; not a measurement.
{"material": "amorphous SiO₂/largely crystalline HfO₂ with an oxide layer of Mo, at 3.6×10¹⁴ cations/cm²", "family": "thinner and thicker dipole layers between amorphous silica and largely crystalline hafnia", "design": {"dopant": "Mo", "codopant": null, "share": 50, "cations": 4}, "added_cations_1e14_per_cm2": {"Mo": 3.63}, "method": "Learned potentials made this structure. NEP89 quenched the two films, and PET-MAD relaxed them, and then, with every mass set to 25 u, melted the middle of the stack at 5000 K, held it at 3200 K for 4.5 ps, cooled it to 1400 K in 9 ps and then to 100 K, and relaxed it. r²SCAN at 500 eV (PAW, Γ point, dipole correction) then relaxed it for up to 12 steps, towards 0.12 eV/Å. Atoms tagged 0 stayed where the potentials put them, and those tagged 2 moved as one body. The undoped stacks' and crystalline oxides' values were calculated beforehand in the DFT code, with the same PAW files. A threshold shift is the vacuum step of a blank, which is the same stack with a layer of HfO₂, less this stack's. The blank's layer has as many cations as this one. What HSE06 adds to the blank is taken from a blank with eight. No cell was tested for whether bonds still join the silica to the hafnia.", "check_against_measurements": "At this dose the method failed its check. With La, Al and Y, mean shifts from the blank were 0.165 V off, where predicting no shift gives 0.166, though the three came out in the measured order. From the stack with no layer, which wasn't the check's zero, they were 0.05 V off. The measured values were interpolated or scaled from other doses, and the other elements and quantities are unchecked at this one. No measured shift was compared for Mo.", "limits": "There is no silicon channel, gate metal or fixed charge, and the layer was put at the interface by hand. The potentials have no explicit long-range electrostatics. PET-MAD's energies favour large dipoles more than r²SCAN's do, so it probably exaggerates differences between layers. The slab's free faces can set its gap. The melt's height is fixed by an assumed volume for each oxide, which the added thickness mostly repeats.", "note": "This is one small glass. Its step scatters from glass to glass by 0.6 to 1.2 V, depending on the layer, so only the mean of many is a prediction. A state's shares are as the DFT code divides it among the atoms, and another division would give other shares.", "zero_of_the_shifts": "The blank only adds HfO₂ to HfO₂, which should shift nothing, yet its vacuum step lies 0.21 ± 0.05 V from that of the stack with no layer, for an unknown cause. So the zero of these shifts is unsure by about that much, and those from the blank were mostly more negative than the measured ones. This layer's mean shift is negative from the blank and positive from the stack with no layer, so the calculation doesn't show which way it moves a threshold.", "r2SCAN": {"vacuum_step_hafnia_less_silica_eV": 0.068, "slab_gap_eV": 2.373, "highest_filled_state_shares": {"O": 0.93, "Si": 0.0, "Hf": 0.05, "Mo": 0.02}, "lowest_empty_state_shares": {"O": 0.36, "Si": 0.0, "Hf": 0.04, "Mo": 0.59}, "threshold_shift_V": -1.911, "largest_force_left_eV_per_angstrom": 0.1, "dopants": {"Mo": {"effective_coordination_number": 4.06, "oxygen_bond_angstrom": 1.792, "share_of_its_oxygens_on_Si": 0.0, "share_of_its_oxygens_on_Hf": 0.76}}, "Si_O_Si_bridges": 47, "oxygens_on_one_Si": 2, "O_O_bonds": 0}, "structure_from_the_learned_potentials": {"cell_angstrom": [10.5, 10.5, 29.0], "elements": "O Si O Si O O O Si Si Si Si O O O O O O O Si O O O O O O O O Si Si O O O Si Si Si Si O O O O O Si O Si Si O O Si O O O Si Si Si O O Si O O O O O O O O O O Si Si O O Si O O O Hf Hf O O O O Hf Hf O O Hf O O O Hf Hf O Hf O O O O O O Hf Hf Hf O Hf Hf O O O O O O O O O Hf Hf Hf O O O O Hf Hf O O O Hf O O Hf O Hf Hf O Hf O O O O Hf O O O O O O O O Mo O O O O Mo O Mo O O Mo O", "tags": "0001110010001000011100110010001011000011000011100001111111001111101111101221112211222212211111211122221112111111111222212222221111212121221222221111111111111111", "positions_angstrom": [[5.39, 8.342, 5.961], [2.246, 3.444, 6.045], [2.34, 6.485, 8.029], [2.41, 8.962, 11.648], [9.097, 5.188, 10.829], [6.236, 9.296, 12.944], [1.194, 2.421, 5.328], [0.856, 8.887, 6.544], [7.811, 4.411, 10.212], [4.861, 2.137, 6.66], [2.404, 6.354, 6.4], [0.125, 1.775, 7.653], [9.645, 9.506, 10.48], [1.341, 10.381, 6.106], [5.27, 7.155, 8.277], [6.27, 3.005, 6.672], [5.158, 4.375, 8.52], [3.273, 3.702, 10.038], [1.706, 1.349, 11.36], [5.726, 6.77, 12.8], [3.773, 2.955, 5.753], [7.704, 4.504, 8.556], [8.871, 9.796, 12.948], [3.975, 4.843, 12.199], [3.962, 6.274, 6.032], [1.108, 8.76, 8.141], [2.42, 8.077, 10.285], [6.443, 4.4, 7.524], [5.823, 9.786, 6.575], [7.312, 9.922, 5.986], [7.33, 0.283, 10.333], [1.628, 7.661, 5.805], [5.569, 5.159, 12.338], [6.913, 1.701, 10.986], [0.986, 2.712, 8.633], [5.941, 8.342, 9.132], [6.418, 5.698, 6.532], [5.719, 9.681, 8.204], [2.683, 0.05, 11.394], [0.91, 8.876, 12.322], [4.353, 1.982, 8.211], [0.433, 1.247, 6.149], [5.031, 0.62, 6.102], [8.786, 10.09, 6.539], [10.17, 9.882, 11.963], [5.301, 8.352, 10.62], [3.645, 8.452, 12.582], [1.553, 7.498, 9.043], [9.752, 8.802, 6.276], [9.444, 0.815, 5.687], [1.853, 4.984, 5.71], [2.725, 4.055, 11.514], [0.137, 5.165, 10.296], [5.217, 8.252, 12.231], [0.274, 0.892, 11.997], [2.329, 2.617, 12.177], [7.379, 10.399, 13.308], [5.485, 2.321, 10.503], [0.121, 3.906, 9.28], [8.699, 10.322, 8.154], [7.55, 8.305, 9.399], [6.464, 4.973, 10.989], [6.16, 4.462, 13.662], [0.33, 6.621, 9.631], [1.502, 1.74, 9.812], [2.088, 3.343, 7.644], [1.36, 4.943, 11.374], [8.329, 9.729, 9.579], [4.584, 3.094, 9.348], [7.991, 2.845, 10.634], [6.966, 1.341, 12.607], [5.295, 6.881, 6.675], [7.498, 0.182, 14.894], [7.748, 0.574, 23.668], [7.42, 9.324, 21.855], [4.408, 5.804, 19.567], [6.685, 2.79, 15.086], [0.388, 3.996, 19.972], [10.189, 0.578, 23.617], [4.891, 9.33, 21.659], [2.037, 1.801, 15.474], [7.131, 7.588, 18.469], [1.058, 4.073, 22.144], [2.497, 4.072, 23.67], [4.938, 7.578, 23.617], [8.894, 5.824, 23.244], [6.986, 2.258, 17.027], [7.748, 4.073, 23.672], [2.171, 2.323, 21.856], [8.471, 9.32, 16.163], [3.532, 8.294, 16.715], [3.433, 7.394, 20.173], [4.3, 2.315, 19.671], [7.585, 7.524, 16.217], [2.498, 0.572, 23.67], [8.956, 4.495, 16.817], [3.388, 4.094, 19.637], [2.292, 9.129, 18.253], [7.42, 2.325, 21.857], [3.642, 5.823, 23.245], [3.643, 9.322, 23.244], [6.308, 4.075, 22.145], [6.071, 0.831, 19.918], [7.164, 4.283, 18.15], [6.388, 6.257, 15.096], [2.17, 9.324, 21.855], [3.68, 10.115, 15.778], [4.852, 7.299, 15.487], [8.645, 3.043, 14.464], [6.147, 7.625, 20.111], [5.99, 3.828, 19.731], [8.523, 2.826, 19.107], [0.481, 2.362, 17.848], [0.913, 0.782, 19.965], [3.972, 9.205, 19.704], [1.057, 0.574, 22.144], [8.894, 2.324, 23.245], [10.189, 4.079, 23.614], [10.143, 2.331, 21.66], [5.902, 5.948, 18.083], [7.749, 7.573, 23.669], [1.058, 7.574, 22.142], [8.893, 9.323, 23.244], [2.498, 7.572, 23.668], [10.142, 9.333, 21.658], [10.141, 5.832, 21.658], [7.48, 1.052, 18.619], [8.21, 5.731, 19.039], [9.155, 7.957, 18.813], [10.146, 6.08, 19.492], [2.17, 5.822, 21.855], [0.264, 9.356, 18.92], [6.307, 7.574, 22.144], [3.423, 0.612, 19.976], [6.307, 0.573, 22.143], [4.993, 8.684, 18.033], [7.42, 5.823, 21.858], [10.189, 7.579, 23.615], [0.657, 5.592, 17.796], [3.643, 2.323, 23.246], [4.893, 2.329, 21.661], [4.938, 4.078, 23.617], [4.939, 0.575, 23.616], [4.891, 5.832, 21.66], [8.484, 5.903, 14.376], [3.276, 6.383, 17.764], [4.864, 2.021, 14.764], [2.075, 7.126, 15.64], [10.363, 2.253, 19.409], [10.215, 9.529, 16.929], [0.605, 4.831, 15.047], [6.45, 4.514, 16.102], [0.785, 7.628, 20.013], [9.385, 4.574, 15.138], [4.092, 1.914, 17.589], [3.597, 1.4, 15.939], [9.267, 0.443, 19.168], [7.398, 9.733, 17.7], [2.056, 5.625, 16.626], [2.955, 4.257, 16.131]]}, "structure_after_r2SCAN": {"cell_angstrom": [10.5, 10.5, 29.0], "elements": "O Si O Si O O O Si Si Si Si O O O O O O O Si O O O O O O O O Si Si O O O Si Si Si Si O O O O O Si O Si Si O O Si O O O Si Si Si O O Si O O O O O O O O O O Si Si O O Si O O O Hf Hf O O O O Hf Hf O O Hf O O O Hf Hf O Hf O O O O O O Hf Hf Hf O Hf Hf O O O O O O O O O Hf Hf Hf O O O O Hf Hf O O O Hf O O Hf O Hf Hf O Hf O O O O Hf O O O O O O O O Mo O O O O Mo O Mo O O Mo O", "tags": "0001110010001000011100110010001011000011000011100001111111001111101111101221112211222212211111211122221112111111111222212222221111212121221222221111111111111111", "positions_angstrom": [[5.39, 8.342, 5.961], [2.246, 3.444, 6.045], [2.34, 6.485, 8.029], [2.369, 8.982, 11.654], [9.078, 5.204, 10.816], [6.197, 9.32, 12.877], [1.194, 2.421, 5.328], [0.856, 8.887, 6.544], [7.785, 4.438, 10.209], [4.861, 2.137, 6.66], [2.404, 6.354, 6.4], [0.125, 1.775, 7.653], [9.628, 9.545, 10.484], [1.341, 10.381, 6.106], [5.27, 7.155, 8.277], [6.27, 3.005, 6.672], [5.158, 4.375, 8.52], [3.224, 3.711, 9.996], [1.681, 1.37, 11.361], [5.673, 6.779, 12.716], [3.773, 2.955, 5.753], [7.704, 4.504, 8.556], [8.822, 9.834, 12.934], [3.924, 4.922, 12.103], [3.962, 6.274, 6.032], [1.108, 8.76, 8.141], [2.382, 8.083, 10.295], [6.443, 4.4, 7.524], [5.823, 9.786, 6.575], [7.312, 9.922, 5.986], [7.303, 0.317, 10.291], [1.628, 7.661, 5.805], [5.528, 5.192, 12.266], [6.876, 1.73, 10.948], [0.986, 2.712, 8.633], [5.941, 8.342, 9.132], [6.418, 5.698, 6.532], [5.719, 9.681, 8.204], [2.646, 0.065, 11.387], [0.87, 8.902, 12.329], [4.353, 1.982, 8.211], [0.433, 1.247, 6.149], [5.031, 0.62, 6.102], [8.786, 10.09, 6.539], [10.14, 9.916, 11.976], [5.258, 8.382, 10.589], [3.609, 8.476, 12.565], [1.553, 7.498, 9.043], [9.752, 8.802, 6.276], [9.444, 0.815, 5.687], [1.853, 4.984, 5.71], [2.692, 4.089, 11.48], [0.112, 5.18, 10.279], [5.174, 8.256, 12.207], [0.247, 0.924, 11.999], [2.312, 2.648, 12.141], [7.313, 10.426, 13.25], [5.446, 2.347, 10.49], [0.121, 3.906, 9.28], [8.699, 10.322, 8.154], [7.547, 8.316, 9.404], [6.427, 5.026, 10.906], [6.073, 4.358, 13.494], [0.308, 6.622, 9.584], [1.486, 1.731, 9.802], [2.088, 3.343, 7.644], [1.325, 4.969, 11.352], [8.314, 9.748, 9.584], [4.55, 3.109, 9.34], [7.959, 2.87, 10.62], [6.9, 1.367, 12.555], [5.295, 6.881, 6.675], [7.397, 0.294, 14.813], [7.514, 0.741, 23.325], [7.186, 9.491, 21.512], [4.239, 6.029, 19.206], [6.56, 2.751, 14.831], [0.184, 4.169, 19.633], [9.955, 0.746, 23.274], [4.657, 9.498, 21.315], [1.819, 2.061, 15.062], [7.009, 7.739, 18.154], [0.824, 4.241, 21.8], [2.263, 4.24, 23.327], [4.704, 7.746, 23.274], [8.66, 5.992, 22.9], [6.861, 2.271, 16.79], [7.514, 4.241, 23.329], [1.937, 2.491, 21.513], [8.434, 9.44, 16.041], [3.341, 8.492, 16.408], [3.227, 7.562, 19.826], [4.061, 2.519, 19.332], [7.473, 7.681, 15.966], [2.264, 0.74, 23.326], [8.799, 4.666, 16.601], [3.195, 4.326, 19.316], [2.097, 9.3, 17.988], [7.186, 2.493, 21.513], [3.408, 5.991, 22.902], [3.409, 9.49, 22.9], [6.074, 4.243, 21.802], [5.808, 0.993, 19.606], [7.03, 4.371, 17.864], [6.159, 6.329, 15.24], [1.936, 9.491, 21.512], [3.328, 10.304, 15.479], [4.67, 7.516, 15.207], [8.545, 3.122, 14.275], [5.925, 7.636, 19.743], [5.766, 4.101, 19.392], [8.3, 2.972, 18.854], [0.181, 2.516, 17.511], [0.738, 0.971, 19.614], [3.722, 9.414, 19.385], [0.823, 0.742, 21.801], [8.66, 2.492, 22.902], [9.955, 4.247, 23.271], [9.909, 2.498, 21.316], [5.835, 6.185, 17.454], [7.515, 7.741, 23.326], [0.824, 7.742, 21.798], [8.659, 9.491, 22.901], [2.264, 7.74, 23.325], [9.908, 9.501, 21.315], [9.908, 6.0, 21.315], [7.287, 1.152, 18.391], [8.019, 5.903, 18.771], [9.055, 8.115, 18.238], [9.985, 6.187, 19.124], [1.936, 5.99, 21.512], [0.11, 9.543, 18.643], [6.074, 7.742, 21.801], [3.188, 0.83, 19.65], [6.073, 0.741, 21.8], [4.768, 8.912, 17.737], [7.187, 5.991, 21.514], [9.955, 7.746, 23.271], [0.541, 5.714, 17.448], [3.409, 2.49, 22.902], [4.659, 2.497, 21.318], [4.704, 4.246, 23.273], [4.705, 0.743, 23.273], [4.658, 6.0, 21.317], [8.153, 5.962, 14.201], [3.132, 6.546, 17.398], [4.701, 2.058, 14.481], [1.863, 7.365, 15.32], [10.145, 2.41, 19.099], [10.169, 9.889, 16.676], [0.376, 5.089, 14.729], [6.203, 4.397, 15.914], [0.541, 7.769, 19.676], [9.181, 4.705, 14.899], [3.795, 2.135, 17.252], [3.338, 1.593, 15.604], [9.071, 0.594, 18.973], [7.23, 9.842, 17.494], [1.892, 5.827, 16.236], [2.821, 4.52, 15.638]]}, "run_times": ["melt and quench of 2 cells with the learned potential PET-MAD, 64 runs (160 atoms): 2,015 to 5,347 s each on 4 vCPUs (AMD EPYC, Intel Xeon).", "r²SCAN relaxation, 128 runs (160 atoms): 120 to 696 s each on 16 vCPUs (AMD EPYC, Intel Xeon).", "HSE06 single point, 4 runs (160 atoms): 704 to 788 s each on 16 vCPUs (AMD EPYC, Intel Xeon)."]}